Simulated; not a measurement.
{"formula": "PdAl", "space_group": "Pm-3m", "property": "relaxed structure and ground state", "method": {"name": "rev-vdW-DF2", "program": "VASP 6.6.1", "in_general": "The crystal is relaxed with density functional theory in VASP, a plane-wave PAW code, using rev-vdW-DF2, a nonlocal van der Waals functional, with spin. DFT starts from a learned potential's guess (PET-MAD or PET-OMat) where that lies near the starting structure, and from the starting structure too where the guess goes far. A few collinear magnetic orders are tried wherever a moment survives, and the relaxation keeps the starting symmetry unless such an order lowers it. All this is at 0 K, for perfectly ordered crystals, without zero-point energy, spin–orbit coupling or a Hubbard U. VASP gives the energies, forces and stresses, and our own optimiser moves the atoms and the cell, with the stress corrected for the finite cutoff."}, "values": {"volume_Å3_per_atom": 14.34, "density_g_per_cm3": 7.72, "formation_energy_eV_per_atom": -0.873, "band_gap_eV": 0.0, "magnetic_order": "none"}, "structure": {"cell": {"a": 3.061}, "sites": [["Pd", "1a", 0, 0, 0], ["Al", "1b", 0.5, 0.5, 0.5]], "relaxed_in": "rev-vdW-DF2", "starting_structure": "a calculated one from the Materials Project", "before_relaxation": {"space_group": "Pm-3m", "cell": {"a": 3.051}, "sites": [["Pd", "1a", 0, 0, 0], ["Al", "1b", 0.5, 0.5, 0.5]]}}, "notes_on_the_results": {"notes": ["Relaxed PdAl: space group Pm-3m, 2 atoms in the primitive cell, 14.34 Å³ per atom, 7.72 g/cm³", "Neighbours: Pd has 8 Al at 2.65 Å and 6 Pd at 3.06 Å. Al has 8 Pd at 2.65 Å and 6 Al at 3.06 Å.", "Formation energy: −0.873 eV per atom, from fcc Pd (space group Fm-3m, ferromagnetic in rev-vdW-DF2, unlike the real metal) and fcc Al (space group Fm-3m).", "Magnetism: no moments. No lower state came from starting with parallel spins.", "Band gap (rev-vdW-DF2): none, so it is a metal. The density of states at the Fermi level, averaged over about 0.1 eV, is 0.31 per eV per atom."]}, "run_times": {"this_calculation": ["VASP, rev-vdW-DF2 single point, 3 runs (2 atoms, light settings): from 8 s (1,372 k-points) to 17 s (256 k-points, spin-polarised) on 16 vCPUs, summing to 41 s.", "The learned potential PET-OMat, finite-difference Hessian to precondition DFT's relaxation, 2 runs (2 atoms): 8 to 10 s each on 4 vCPUs (AMD EPYC).", "VASP, rev-vdW-DF2 relaxation, 2 runs (2 atoms, 3 steps): 30 s (1,458 k-points) and 46 s (3,456 k-points) on 16 vCPUs (Intel Xeon).", "VASP, rev-vdW-DF2 single point with band energies (2 atoms, 1,458 k-points, bands at 140 k-points): 23 s on 16 vCPUs (AMD EPYC).", "Together these used 39 vCPU-minutes."]}}